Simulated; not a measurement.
{"formula": "Sb4Se3S3", "space_group": "Pmc2_1", "property": "point defect", "of": {"defect": "Se on Sb's site", "site": ["Sb", "2b", 0.5, 0.2098, 0.6225]}, "method": {"name": "DD-RSH-CAM supercell at one k-point, with the atoms held where r²SCAN+rVV10 left them after a search in PBEsol, and corrected for its size", "program": "VASP 6.6.1, with our DFT code for the band gap and the permittivities, and pydefect 0.10.1 for the correction", "known_error": "This sort of defect wasn't checked systematically, but donors' levels deeper than 0.1 eV were 0.4 eV from measured ones on average, and anion vacancies' 0.2 eV."}, "notes": ["Charges from +1 to −1 were calculated, in a supercell of 60 atoms whose images lie 11.4 Å apart. There, at one mean-value k-point, away from Γ, VASP relaxed 14 defect structures with PBEsol, and then, with r²SCAN+rVV10, the best at each charge that the defect held. A relaxation stops, often at its first step in the second functional, once it is predicted to gain under 4 meV more in the first or 8 meV in the second, and that gain is counted. One that runs out of steps may have up to 50 meV left. The size correction (after Kumagai and Oba) uses a static permittivity of 12 to 130 by axis. Of three sites it is on the one that is lowest at a charge of +1, by 0.18 and 0.25 eV in PBEsol. Its other charges were started only there, and on another site its levels may differ. Of the four sites that Sb has, only three were calculated.", "Only the nearest neighbours are listed, so longer bonds may be left out.", "The remaining notes are on the crystal's structure and ground state.", "Without spin–orbit coupling, a narrow gap in r²SCAN+rVV10 of a compound of Sb, Te, Hg or Tl can be too wide as well as too narrow."], "structure": {"cell": {"a": 3.913, "b": 11.407, "c": 11.611}, "sites": [["Sb", "2a", 0, 0.0885, 0], ["Sb", "2a", 0, 0.2937, 0.3222], ["Sb", "2b", 0.5, 0.2098, 0.6225], ["Sb", "2b", 0.5, 0.4212, 0.9395], ["Se", "2a", 0, 0.049, 0.6869], ["Se", "2a", 0, 0.3815, 0.5285], ["Se", "2b", 0.5, 0.1233, 0.4152], ["S", "2a", 0, 0.3099, 0.8472], ["S", "2b", 0.5, 0.1968, 0.0932], ["S", "2b", 0.5, 0.4454, 0.2651]], "relaxed_in": "r²SCAN+rVV10", "starting_structure": "a calculated one from the Materials Project"}, "values": {"host_band_gap_eV": 1.44, "stable_charges": [1, -1], "transition_levels": [{"charges": "+1/-1", "above_valence_band_eV": 0.77, "below_conduction_band_eV": 0.67}]}, "ground_state": {"method": "r²SCAN+rVV10", "program": "our DFT code", "energy_above_hull_meV_per_atom": 7, "magnetic_order": "none"}, "notes_on_the_results": {"notes": ["VASP then ran DD-RSH-CAM on three of the defect's structures and on the perfect cell, with the atoms held. Those are the states that were stable in r²SCAN or might become so, and the hybrid hasn't tested any other charge. The valence-band top is the perfect cell's highest level, moved by r²SCAN's step from its k-point to the true top, and the gap of 1.4 eV is DD-RSH-CAM's by our DFT code. These values leave out spin–orbit coupling, which narrows the ground state's gap by 0.05 eV. DD-RSH-CAM's share of exact exchange falls from 100% at short range to 7% at long range, which is the inverse of the crystal's electronic permittivity, and is half way between at 0.4 Å.", "As the Fermi level rises through the gap, the defect's charge goes from +1 to −1. (+1/−1) lies 0.77 eV above the valence-band top and 0.67 eV below the conduction-band bottom. It takes more than one electron at once (negative U), and there the charge 0 lies 0.11 eV higher.", "Counting from the valence-band top, the study from r²SCAN+rVV10's energies, in HSE06's gap of 1.5 eV, has (+1/−1) at 0.78 eV. That puts (+1/−1) 0.71 eV below HSE06's conduction-band bottom.", "At a charge of +1, it has 5 Se at 2.36 to 3.04 Å, where Sb had 5 Se at 2.60 to 2.98 Å, and lies 0.5 Å off the site. At a charge of −1, it has 2 Se at 2.38 Å, where Sb had 5 Se at 2.60 to 2.98 Å (of which 3 Se are now 3.58 to 3.89 Å away), and lies 1.2 Å off the site."]}, "run_times": {"this_property": ["Our DFT code, r²SCAN DFPT permittivity and Born charges with their ground state (20 atoms, 40 k-points, 160-point k-mesh for the density and further k-points of its own for the field's response): 30 min on 4 vCPUs (Intel Xeon Platinum 8375C).", "Our DFT code, RPA@r²SCAN dielectric matrix at one q-point with its ground state (20 atoms, 2 k-points, 2,162 empty bands, 100 eV screening cutoff): 2.0 min on 16 vCPUs (Intel Xeon).", "Our DFT code, DD-RSH-CAM single point (20 atoms, 32 k-points): 1.8 min on 32 vCPUs (AMD EPYC).", "Our DFT code, DD-RSH-CAM's screened stand-in single point with band energies (20 atoms, 32 k-points, bands at 2 k-points): 3.0 min on 32 vCPUs (Intel Xeon).", "Our DFT code, r²SCAN single point, 2 runs (20 atoms): 11 s (20 k-points) and 1.7 min (90 k-points) on 4 vCPUs.", "Our DFT code, r²SCAN single point with band energies, 3 runs (20 atoms): from 8 s (48 k-points, bands at 4 k-points) to 37 s (20 k-points, bands at 60 k-points) on 16 vCPUs, summing to 73 s.", "Our DFT code, r²SCAN single point with band energies (20 atoms, 20 k-points, bands at 13 k-points): 23 s on 4 vCPUs (AMD EPYC 9R45).", "Our DFT code, HSE06 single point with band energies (20 atoms, 32 k-points, bands at 2 k-points): 2.9 min on 32 vCPUs (AMD EPYC).", "Our DFT code, r²SCAN DFPT Γ-point phonons, permittivity and Born charges with their ground state (20 atoms, 40 k-points, 160-point k-mesh for the density and further k-points of its own for the field's response): 13 s on one H100 GPU.", "Our DFT code, r²SCAN DFPT Γ-point phonons with their ground state (20 atoms, 162 k-points): 4.8 min on 16 vCPUs (AMD EPYC).", "pydefect, finite-size charge corrections, 15 runs: 2 to 4 s each on 4 vCPUs, summing to 44 s.", "Its runs, timed or not, include those on the perfect crystal, and the semilocal search for the defect's structures."]}}